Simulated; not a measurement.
{"formula": "FePt", "space_group": "P4/mmm", "property": "dilute substitutional solute", "of": {"solute": "Mo"}, "method": {"name": "r²SCAN supercell, relaxed in a fixed cell and corrected for its strain", "program": "dft", "known_error": "In pure non-magnetic metals, plain r²SCAN missed 22 measured heats of solution by 0.13 eV on average and up to 0.5, 32 changes of volume by 0.6 Å³ and up to 3.8, with transition metals' the worst, and 18 bindings with a vacancy by 0.07 eV and up to 0.2, and all three heats at saturation were 0.3 to 0.7 eV too high; no compound was checked; no magnet was checked in this functional."}, "notes": ["Those differ slightly, which adds to the error of any difference between the runs, and can by itself fail a check.", "One atom of Mo took the place of one of Fe or Pt in a ferromagnetic supercell of 64 atoms that repeats every 10.7 Å, and the atoms were relaxed in the fixed cell. Each of two unlike sites was calculated.", "No site between the atoms was calculated. Each relaxation kept its starting symmetry, so a lower form with less would have been missed. Zero-point motion and the entropy of vibrations are left out.", "The values leave out spin–orbit coupling.", "The remaining notes are on the crystal's structure and ground state.", "r²SCAN can give a metal moments that are too large, or that the real one lacks, and can choose the wrong order."], "structure": {"cell": {"a": 2.732, "c": 3.726}, "sites": [["Fe", "1a", 0, 0, 0], ["Pt", "1d", 0.5, 0.5, 0.5]], "relaxed_in": "r²SCAN", "starting_structure": "a measured one from the Crystallography Open Database"}, "values": {"replaces": "Fe", "heat_of_solution_from_its_element_eV": -0.18, "chemical_potential_of_the_replaced_atom_for_that_heat_from_its_element_eV": -0.43, "heat_of_solution_at_saturation_eV": 0.27, "change_of_volume_Å3_per_solute_atom": 2.6, "solute_moment_μB": -0.9}, "ground_state": {"method": "r²SCAN", "program": "dft", "energy_above_hull_meV_per_atom": 0, "magnetic_order": "ferromagnetic"}, "notes_on_the_results": {"notes": ["Its heat of solution on Fe is −0.18 eV, counted from bcc Mo (space group Im-3m), so dissolving it gives off heat. That is for the growth of the host that favours the solute most, with a chemical potential, counted from the element at 0 K, of −0.43 eV for Fe, in equilibrium with solid Fe₃Pt₅ from Alexandria. It would be 1.01 eV on Pt, in the growth that favours each. So those differences aren't site preferences. In a growth in which the host is poorest in Fe, the Mo prefers the site of Fe to that of Pt by 1.55 eV. In a growth in which the host is poorest in Pt, the Mo prefers the site of Fe to that of Pt by 0.84 eV. At saturation the heat on Fe is 0.27 eV, with chemical potentials, counted from the elements at 0 K, of −0.09 eV for Mo and −0.07 eV for Fe, in equilibrium with solid MoPt from the Materials Project. The higher that is, the less dissolves.", "Relaxing moves the nearest atoms: 8 Pt by 0.01 Å outwards on average; 4 Fe by 0.01 Å inwards on average. By the cell's stress and the host's bulk modulus, each atom of Mo would swell the crystal by 2.6 Å³, or 19% of a mean atom's volume. The Mo has a moment of 0.93 μB, against the host's. It changes the crystal's net moment by −5.34 μB."]}, "run_times": {"this_property": ["Choice of a supercell: 3 s on 16 vCPUs (Intel Xeon).", "r²SCAN single point, 3 runs (2 atoms, 6,144 k-points, spin-polarised): 12 to 16 s each on 4 vCPUs (AMD EPYC), summing to 43 s.", "r²SCAN single point, 6 runs (64 atoms, spin-polarised): from 41 s (16 k-points) to 5.1 min (192 k-points) on 16 vCPUs (AMD EPYC), summing to 15 min.", "r²SCAN relaxation in a fixed cell, 4 runs (64 atoms, 16 k-points, spin-polarised): from 70 s (4 steps) to 89 s (6 steps) on 16 vCPUs (AMD EPYC), summing to 5.3 min.", "r²SCAN single point, 2 runs (64 atoms, 16 k-points, spin-polarised): 2.5 to 3.0 min each on 16 vCPUs (AMD EPYC).", "Together these used 7.0 vCPU-hours.", "Its runs, timed or not, include those on the perfect crystal, but not any shared ones behind its elements' energies and its competing phases."]}}